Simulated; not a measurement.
{"formula": "CaZr3Rh4", "space_group": "R-3m", "property": "orbital make-up of the electronic states", "method": {"name": "r²SCAN, with Löwdin's projections of the states", "program": "our DFT code", "known_error": "In our tests on 61 crystals, our DFT code and VASP agreed within 0.05 eV on a centre and 1 point on a share nine times in ten, but another choice of orbitals often changes a share by 10 to 60% of itself, and typically moves a centre by 0.1 eV, or by 0.3 for an early metal's d and 0.7 for a metal's p."}, "notes": ["Our DFT code projects the states on free atoms' orbitals, made orthogonal by Löwdin's method, and our own script averages over energy, so counts and shares are approximate.", "A shell's centre is the mean energy of the middle 80% of its filled states, over all its element's atoms, and its marks are the means around their 10% and 90% points. Its count includes its share of the bonds, so a formally empty shell has one too.", "Energies are from the Fermi level, and states are counted down to −12 eV, or −17 for Zr 4d. A shell may have gaps between its marks, so its centre is a mean and needn't be a level. Weight in a distant band can pull a mark far out, and the centre too.", "Densities of states are of both spins, and are converged to about 5%, except beside narrow peaks and in dips. Those at the Fermi level are averaged over about 0.1 eV, so beside a steep edge they take in its tail.", "The rest of the states lies in shells that aren't named, such as most elements' outer s, or in no orbital, as between the atoms. Most metals' empty p shells aren't projected on, so their neighbours' counts and shares take in part of that weight.", "The empty d shell of Ca is projected on for the shares, and not for the counts.", "The d shell of Ca is wide enough to take in part of the neighbours' states, so its weight at the Fermi level can be too high."], "values": {"filled_shells": {"Zr 4d": {"electrons_per_atom": 2.9, "centre_eV": -2.98, "lower_mark_eV": -4.5, "upper_mark_eV": -0.7}, "Rh 4d": {"electrons_per_atom": 8.4, "centre_eV": -2.96, "lower_mark_eV": -4.2, "upper_mark_eV": -1.6}}, "states_at_the_fermi_level_per_eV_per_atom": 0.65, "mean_states_per_eV_per_atom_in_ranges_from_the_fermi_level": {"−1.5 to 0 eV": 0.48, "−0.3 to 0 eV": 0.59, "0 to 0.3 eV": 0.79, "0 to 1.5 eV": 0.95}, "shares_at_the_fermi_level_percent": {"Rh 4d": 40, "Zr 4d": 35, "Ca 3d": 5, "the rest": 21}, "states_at_the_fermi_level_per_eV_per_atom_of_its_element": {"Ca 3d": 0.25, "Zr 4d": 0.6, "Rh 4d": 0.51}}, "structure": {"cell": {"a": 4.649, "c": 23.433}, "sites": [["Ca", "3a", 0, 0, 0], ["Zr", "3b", 0, 0, 0.5], ["Zr", "6c", 0, 0, 0.2507], ["Rh", "6c", 0, 0, 0.1322], ["Rh", "6c", 0, 0, 0.3867]], "relaxed_in": "r²SCAN", "starting_structure": "a calculated one from the Alexandria database"}, "ground_state": {"method": "r²SCAN", "program": "our DFT code", "energy_above_hull_meV_per_atom": 61, "magnetic_order": "none"}, "notes_on_the_results": {"notes": ["Within 1.5 eV of the Fermi level the density of states, per eV and atom and averaged over about 0.1 eV, is highest (1.27) at +1.20 eV. Within 1.5 eV of the Fermi level it is lowest (0.33) at −0.85 eV."]}, "run_times": {"this_property": ["Our DFT code, r²SCAN single point with density of states, 2 runs (8 atoms, 9×9×9 k-mesh, 17×17×17 k-mesh for the density of states): 25 to 36 s each on 16 vCPUs.", "Of these, the runs added for the analysis of the shells (methods run: r²SCAN) used 9.6 vCPU-minutes.", "Of these, the runs added for the analysis of the Fermi level (methods run: r²SCAN) used 6.7 vCPU-minutes.", "A calculation may also rest on runs that weren't added for it."]}}